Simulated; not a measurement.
{"formula": "Mg2HgZn2Se5", "space_group": "I-4m2", "property": "quasiparticle band gap", "method": {"name": "G₀W₀ from r²SCAN, without phonons or spin–orbit coupling, but for the values that name the coupling", "program": "dft", "known_error": "In our tests on 16 semiconductors with heavy atoms, none an oxide, G₀W₀ from r²SCAN missed the measured band gap by 0.2 eV on average without spin–orbit coupling, and by 0.13 with it."}, "notes": ["For the gap with spin–orbit coupling, each band edge is moved as the coupling moves it in r²SCAN.", "The DFT code gives the quasiparticle levels, and our own scripts extrapolate them in plane waves and k-points and interpolate them onto a denser mesh of k-points."], "values": {"band_gap_eV": 2.23, "gap_type": "direct", "valence_top_at": "Γ", "conduction_bottom_at": "Γ", "least_direct_gap_eV": 2.23, "numerical_error_eV": 0.06, "quasiparticle_weight_at_valence_top": 0.77, "quasiparticle_weight_at_conduction_bottom": 0.8, "gap_between_the_same_states_in_r²SCAN_eV": 1.45, "gap_between_the_same_states_with_bare_exchange_eV": 7.2, "band_gap_with_spin_orbit_eV": 2.14, "least_direct_gap_with_spin_orbit_eV": 2.14}, "structure": {"cell": {"a": 4.123, "c": 29.506}, "sites": [["Mg", "4e", 0, 0, 0.1987], ["Hg", "2a", 0, 0, 0], ["Zn", "4e", 0, 0, 0.3985], ["Se", "2c", 0, 0.5, 0.25], ["Se", "4f", 0, 0.5, 0.0562], ["Se", "4f", 0, 0.5, 0.6475]], "relaxed_in": "r²SCAN+rVV10", "starting_structure": "a calculated one, made by putting other elements into a structure from the Materials Project or the Crystallography Open Database and relaxing it with the learned potential PET-OMat"}, "ground_state": {"method": "r²SCAN+rVV10", "program": "dft", "energy_above_hull_meV_per_atom": 29, "band_gap_eV": 1.41, "band_gap_with_spin_orbit_eV": 1.31, "magnetic_order": "none"}, "notes_on_the_results": {"notes": ["G₀W₀ starts from r²SCAN without rVV10, whose gap on this structure is 1.45 eV.", "On 72 k-points, with the screening and the empty bands cut off at 100 eV, G₀W₀'s gap is an unconverged 2.14 eV. Extrapolating the mesh, from 25 and 72 points, changes that by +0.02 eV. Extrapolating the basis, by runs with harder PAW files and cutoffs of up to 260 eV on a coarser mesh, and by a remainder that is fitted to higher cutoffs in small cells, changes it by +0.07 eV. The numerical error is about ±0.06 eV, mostly from the basis."]}, "run_times": {"this_property": ["G₀W₀@r²SCAN quasiparticle energies with their ground state, 4 runs (10 atoms): from 24 s (2×2×2 k-mesh, 642 bands, 100 eV screening cutoff) to 81 s (2×2×2 k-mesh, 1,287 bands, 165 eV screening cutoff) on 4 vCPUs (AMD EPYC), summing to 3.5 min.", "G₀W₀@r²SCAN quasiparticle energies with their ground state, 2 runs (10 atoms): 55 s (72 k-points, 642 bands, 100 eV screening cutoff) and 70 s (2×2×2 k-mesh, 2,468 bands, 260 eV screening cutoff) on 16 vCPUs (AMD EPYC).", "r²SCAN+rVV10 single point with band energies (10 atoms, 49 k-points, bands at 10 k-points): 12 s on 4 vCPUs (AMD EPYC).", "r²SCAN single point, 2 runs (10 atoms): 16 s (49 k-points) and 40 s (243 k-points) on 4 vCPUs (AMD EPYC).", "r²SCAN single point with band energies, 4 runs (10 atoms, 49 k-points): from 19 s (bands at 6 k-points) to 31 s (bands at 33 k-points) on 4 vCPUs (AMD EPYC), summing to 92 s.", "r²SCAN+SOC single point with band energies (10 atoms, 49 k-points, with a search for the band edges over many further k-points): 24 s on 16 vCPUs (AMD EPYC).", "Together these used 65 vCPU-minutes."]}}